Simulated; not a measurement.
{"formula": "V2O5", "space_group": "Pmmn", "property": "electric field gradients and quadrupole couplings", "method": {"name": "r²SCAN+rVV10", "program": "dft", "known_error": "In our tests on 74 crystals, 83 quadrupole couplings of various elements lay typically 10% from the measured ones, and within 25% four times in five, though small ones can be far off."}, "notes": ["The gradients are for atoms at rest. Vzz is the tensor's principal value of largest size. A coupling is the size of eQVzz/h, for the isotope's tabulated quadrupole moment Q (Stone, IAEA, INDC(NDS)-0833, 2021). A site's number counts its element's sites in the structure's order.", "The remaining notes are on the crystal's structure and ground state.", "A real form can lie above another if it is made at high pressure or temperature. DFT can also misrank two forms, as r²SCAN puts rutile above anatase, and hcp Co above bcc.", "In our tests on thirteen oxides of pentavalent V, the gap in r²SCAN was from 13% narrower than the measured one to 30% wider, and more often wider."], "caution": "The crystal's structure or ground state is in some doubt; see the notes after the results.", "values": {"sites": {"V": {"Vzz_1e21_V_per_m2": 0.94, "asymmetry": 0.1, "Vzz_axis": "at 54° to its shortest bond (to O)", "isotope": "51V", "quadrupole_coupling_size_MHz": 1.19, "highest_NQR_line_MHz": 0.254}, "O1": {"Vzz_1e21_V_per_m2": -6.26, "asymmetry": 0.05, "isotope": "17O", "quadrupole_coupling_size_MHz": 3.87, "highest_NQR_line_MHz": 1.16}, "O2": {"Vzz_1e21_V_per_m2": -0.85, "asymmetry": 0.74, "isotope": "17O", "quadrupole_coupling_size_MHz": 0.528, "highest_NQR_line_MHz": 0.146}, "O3": {"Vzz_1e21_V_per_m2": -5.33, "asymmetry": 0.72, "isotope": "17O", "quadrupole_coupling_size_MHz": 3.3, "highest_NQR_line_MHz": 0.913}}}, "structure": {"origin_choice": 2, "cell": {"a": 3.535, "b": 11.564, "c": 4.222}, "sites": [["V", "4e", 0.25, 0.1018, 0.1119], ["O", "2a", 0.25, 0.25, 1.0065], ["O", "4e", 0.25, 0.1032, 0.4853], ["O", "4e", 0.25, 0.5687, 0.9962]], "relaxed_in": "r²SCAN+rVV10", "starting_structure": "a calculated one from the Materials Project"}, "measured": ["The measured quadrupole coupling of its V atoms is 0.805 MHz, for ⁵¹V, by nuclear magnetic resonance, on a single crystal (quoted by Bräuniger, Molecules, 2024).", "The measured asymmetry of the field gradient of its V atoms is 0.04, by nuclear magnetic resonance, on a single crystal (quoted by Bräuniger, Molecules, 2024)."], "ground_state": {"method": "r²SCAN+rVV10", "program": "dft", "energy_above_hull_meV_per_atom": 13, "magnetic_order": "none"}, "notes_on_the_results": {"notes": ["By Löwdin's projections, V's d orbitals hold 3.20 electrons, and dxy + dx²−y² − (dxz + dyz)/2 − dz² is 0.00, with z along the axis of Vzz. These counts move charge from anions to cations, so they compare only between sites with like neighbours, and to about 0.03 electron. A positive imbalance makes Vzz more positive, but uneven p orbitals, which aren't counted, often outweigh it.", "The remaining notes are on the crystal's structure and ground state.", "The crystal's relaxation moved far from the starting structure.", "The crystal lies 13 meV per atom above another structure of this formula, one from our own calculations in space group P4/n."]}, "run_times": {"this_property": ["r²SCAN+rVV10 single point with electric field gradients (14 atoms, 224 k-points): 18 s on 4 vCPUs (Intel Xeon).", "r²SCAN+rVV10 single point (14 atoms, 224 k-points): 27 s on 4 vCPUs (Intel Xeon).", "Together these used 3.0 vCPU-minutes."]}}